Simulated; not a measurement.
{"formula": "EuB2H6", "space_group": "C2/m", "property": "effective masses", "method": {"name": "r²SCAN without spin–orbit coupling or phonons, as the bare bands' conductivity masses, averaged over each edge's carriers at 300 K", "program": "The DFT code and BoltzTraP2 26.3.1", "known_error": "We have no test on magnets or on bands as narrow as its holes', whose masses depend strongly on the functional, and whose real carriers often hop as small polarons."}, "notes": ["A carrier's mass is the harmonic mean over directions.", "The distance to the next band is the least at one k-point, among the states within 0.1 eV of the edge.", "A density-of-states mass is that of one band with both spins which would hold as many carriers.", "Spin–orbit coupling on its heavy atoms can change the masses markedly.", "The moments are held in their order, which a real crystal may have lost at 300 K. Another order, even of nearly the same energy, can halve or double a heavy mass.", "r²SCAN puts europium's filled 4f states too high, so the holes here may be theirs where a real crystal's aren't.", "Coordinates of k are in the reciprocal axes of the conventional cell.", "The remaining notes are on the crystal's structure and ground state.", "r²SCAN can make the volume of a compound of divalent Eu 5% too small.", "r²SCAN puts europium's filled 4f states too high, so the real gap may be much wider than r²SCAN's.", "r²SCAN can choose the wrong magnetic order, or give one to a crystal that really has none."], "caution": "Some of these results are doubtful; see the notes after them.", "values": {"electron_mass_mₑ": 0.61, "electron_masses_by_direction_mₑ": {"along b": 0.43, "at 16° from c": 0.56, "at 16° from the normal to the bc plane": 1.2}, "electron_density_of_states_mass_mₑ": 0.41, "effective_density_of_conduction_states_at_300_K_per_cm3": 6.6e+18, "conduction_bottom_at": "Γ", "distance_to_the_next_conduction_band_of_its_spin_eV": 1.05, "distance_to_the_conduction_bottom_of_the_other_spin_eV": 0.6, "hole_mass_mₑ": 15, "hole_masses_by_direction_mₑ": {"along b": 8.8, "at 8° from a": 17, "at 8° from the normal to the ab plane": 40}, "hole_density_of_states_mass_mₑ": 11, "effective_density_of_valence_states_at_300_K_per_cm3": 9.2e+20, "valence_top_at": "zone-boundary point k = (0.5, 0.5, −0.5)", "distance_to_the_next_valence_band_of_its_spin_eV": 0.0, "distance_to_the_valence_top_of_the_other_spin_eV": 2.78}, "structure": {"cell": {"a": 6.234, "b": 5.87, "c": 5.148, "beta": 125.49}, "sites": [["Eu", "2a", 0, 0, 0], ["B", "4i", 0.355, 0, 0.8063], ["H", "4i", 0.3907, 0, 0.5963], ["H", "8j", 0.2086, 0.1637, 0.7472]], "relaxed_in": "r²SCAN", "starting_structure": "a calculated one from the Alexandria database"}, "ground_state": {"method": "r²SCAN", "program": "dft", "energy_above_hull_meV_per_atom": 14, "magnetic_order": "ferromagnetic"}, "notes_on_the_results": {"notes": ["The gap of these bands, 0.79 eV, is well under HSE06's, 2.79, so their edges may be other states than the real ones, or have other shapes."]}, "run_times": {"this_property": ["r²SCAN single point with band energies, 5 runs (9 atoms, 576 k-points, spin-polarised): from 5 s (bands at 201 k-points) to 15 s (bands at 189 k-points) on 16 vCPUs, summing to 56 s.", "BoltzTraP2, band interpolation and Boltzmann transport (9 atoms, 8 bands, 643 irreducible k-points): 20 s on 4 vCPUs (Intel Xeon).", "Together these used 16 vCPU-minutes."]}}